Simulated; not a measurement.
{"material": "amorphous Al₂Hf₂O₇ on GaN", "family": "amorphous insulators on GaN and silicon carbide", "design": {"channel": "GaN", "host": "Hf", "guest": "Al", "share": 0.5, "nitrogen": 0}, "what": "one periodic stack of amorphous Al₂Hf₂O₇ and GaN(0001), with two interfaces", "formula": "Al20Ga120Hf20H18N120O79", "method": "Quenched from the melt with the learned potential PET-MAD, and partly relaxed in r²SCAN with the channel's inner planes held. The barriers use this stack's line-up, HSE06 edges for the channel, and dielectric-dependent PBE0 edges for the vibrating glass. The channel is two mirrored halves, whose backs are capped with hydrogen and face each other across a gap.", "check_against_measurements": {"summary": "Barriers for holes were compared with 18 photoemission values from three groups, mostly of simple oxides on GaN. A change of insulator within one group's values was 0.63 eV off, against 1.03 eV for predicting no change, but among the metal oxides alone it was hardly better than predicting no change. Barriers for electrons failed the same check (1.6 eV off, no better than no change), and oxynitrides, the interface's own dipole and the other properties are unchecked.", "properties": {"barrier for holes": {"bar": "missed, with an error in a change of 0.63 eV, where 0.5 was allowed and predicting no change gives 1.03", "least_change_taken_as_resolved": "0.65 eV"}}, "failed": {"barrier for electrons": "an error in a change of 1.63 eV, against a bar of 0.50 and 1.60 for predicting no change"}}, "known_limit": "Against 12 measured cases on GaN and SiC, ten of this method's conduction edges were within about 0.8 eV, as often high as low. MgO's was about 3 eV too low, and that of an oxide of Al and Ti 1.5 eV too high. So a change in the barrier for electrons between insulators was no better than predicting none.", "caveats": ["By our own rule, a cell is partly crystallised if its cations' strongest Bragg peak is over half a perfect crystal's. Glassy ones have 0.15 to 0.4 of it, and some lie between.", "The hybrid's gaps of these glasses can miss those of real films by about 2 eV either way. Silica's is 9.9 eV against a measured 8.9 (Afanas'ev and Stesmans, 2000), and MgO's barriers on GaN are 2.3 eV for holes and 0.1 for electrons, against a measured 1.2 and 2.8 (Supardan and colleagues, 2019)."], "against_photoemission": "This very pair wasn't compared. In the check's Al₂O₃ on GaN, the insulator's conduction edge over the channel's valence edge is 0.13 eV above the median of 3 series of measurements (whose values span 0.8 eV), and the barrier for holes is within 0.1 eV of the median of 2 series of measurements (whose values span 0.8 eV). In the check's Al₀.₆₄Ti₀.₃₆O₁.₆₈ on GaN, the insulator's conduction edge over the channel's valence edge is 1.55 eV above one group's measured value, and the barrier for holes is 0.66 eV above one group's measured value. In the check's HfO₂ on GaN, the barrier for holes is 0.31 eV above the median of 2 series of measurements (whose values span 1.3 eV). This design may miss by another amount.", "quench_ps": 13.8, "partly_crystallised": false, "strongest_bragg_peak_of_the_cations": 0.319, "barriers_ev": {"electrons": 2.057, "holes": 1.431}, "r2scan_gap_at_one_k_point_ev": 2.277, "largest_force_left_ev_angstrom": 0.091, "structure_from_learned_potential": {"lattice_angstrom": [[9.567, 5.524, 0.0], [-9.567, 5.524, 0.0], [0.0, 0.0, 43.914]], "sites_fractional": [["Ga", 0.9944, 0.4978, 0.6371], ["Ga", 0.1622, 0.8315, 0.6379], ["Ga", 0.0008, 0.0019, 0.6371], ["Ga", 0.1715, 0.3358, 0.6414], ["Ga", 0.3339, 0.6698, 0.6374], ["Ga", 0.3362, 0.1657, 0.6376], ["Ga", 0.5056, 0.4983, 0.6399], ["Ga", 0.6724, 0.8319, 0.641], ["Ga", 0.5019, 0.0025, 0.6366], ["Ga", 0.6674, 0.3378, 0.6376], ["Ga", 0.839, 0.6696, 0.6432], ["Ga", 0.8353, 0.162, 0.6386], ["N", 0.1644, 0.6649, 0.6235], ["N", 0.3316, 0.995, 0.6233], ["N", 0.1699, 0.1711, 0.6248], ["N", 0.3384, 0.5027, 0.6258], ["N", 0.5047, 0.8338, 0.6253], ["N", 0.5023, 0.335, 0.6228], ["N", 0.6716, 0.6659, 0.6259], ["N", 0.8308, 0.997, 0.6231], ["N", 0.6701, 0.1703, 0.6246], ["N", 0.8328, 0.5041, 0.6242], ["N", 0.998, 0.8324, 0.6243], ["N", 0.0022, 0.3317, 0.6253], ["Ga", 0.1664, 0.6668, 0.5793], ["Ga", 0.3327, 0.9992, 0.5793], ["Ga", 0.1673, 0.1679, 0.5801], ["Ga", 0.3342, 0.4997, 0.5805], ["Ga", 0.5015, 0.8332, 0.58], ["Ga", 0.5004, 0.334, 0.5792], ["Ga", 0.668, 0.6666, 0.581], ["Ga", 0.8323, 0.9991, 0.5794], ["Ga", 0.6676, 0.1678, 0.5797], ["Ga", 0.8331, 0.5015, 0.5798], ["Ga", 0.9987, 0.8321, 0.58], ["Ga", 0.0007, 0.3327, 0.5802], ["N", 0.0, 0.5, 0.5652], ["N", 0.1667, 0.8333, 0.5652], ["N", 0.0, 0.0, 0.5652], ["N", 0.1667, 0.3333, 0.5652], ["N", 0.3333, 0.6667, 0.5652], ["N", 0.3333, 0.1667, 0.5652], ["N", 0.5, 0.5, 0.5652], ["N", 0.6667, 0.8333, 0.5652], ["N", 0.5, 0.0, 0.5652], ["N", 0.6667, 0.3333, 0.5652], ["N", 0.8333, 0.6667, 0.5652], ["N", 0.8333, 0.1667, 0.5652], ["Ga", 0.0, 0.5, 0.5206], ["Ga", 0.1667, 0.8333, 0.5206], ["Ga", 0.0, 0.0, 0.5206], ["Ga", 0.1667, 0.3333, 0.5206], ["Ga", 0.3333, 0.6667, 0.5206], ["Ga", 0.3333, 0.1667, 0.5206], ["Ga", 0.5, 0.5, 0.5206], ["Ga", 0.6667, 0.8333, 0.5206], ["Ga", 0.5, 0.0, 0.5206], ["Ga", 0.6667, 0.3333, 0.5206], ["Ga", 0.8333, 0.6667, 0.5206], ["Ga", 0.8333, 0.1667, 0.5206], ["N", 0.1667, 0.6667, 0.5061], ["N", 0.3333, 1.0, 0.5061], ["N", 0.1667, 0.1667, 0.5061], ["N", 0.3333, 0.5, 0.5061], ["N", 0.5, 0.8333, 0.5061], ["N", 0.5, 0.3333, 0.5061], ["N", 0.6667, 0.6667, 0.5061], ["N", 0.8333, 1.0, 0.5061], ["N", 0.6667, 0.1667, 0.5061], ["N", 0.8333, 0.5, 0.5061], ["N", 0.0, 0.8333, 0.5061], ["N", 1.0, 0.3333, 0.5061], ["Ga", 0.1667, 0.6667, 0.4615], ["Ga", 0.3333, 1.0, 0.4615], ["Ga", 0.1667, 0.1667, 0.4615], ["Ga", 0.3333, 0.5, 0.4615], ["Ga", 0.5, 0.8333, 0.4615], ["Ga", 0.5, 0.3333, 0.4615], ["Ga", 0.6667, 0.6667, 0.4615], ["Ga", 0.8333, 1.0, 0.4615], ["Ga", 0.6667, 0.1667, 0.4615], ["Ga", 0.8333, 0.5, 0.4615], ["Ga", 0.0, 0.8333, 0.4615], ["Ga", 1.0, 0.3333, 0.4615], ["N", 0.0, 0.5, 0.4469], ["N", 0.1667, 0.8333, 0.4469], ["N", 0.0, 0.0, 0.4469], ["N", 0.1667, 0.3333, 0.4469], ["N", 0.3333, 0.6667, 0.4469], ["N", 0.3333, 0.1667, 0.4469], ["N", 0.5, 0.5, 0.4469], ["N", 0.6667, 0.8333, 0.4469], ["N", 0.5, 0.0, 0.4469], ["N", 0.6667, 0.3333, 0.4469], ["N", 0.8333, 0.6667, 0.4469], ["N", 0.8333, 0.1667, 0.4469], ["Ga", 0.0, 0.5, 0.4024], ["Ga", 0.1667, 0.8333, 0.4024], ["Ga", 0.0, 0.0, 0.4024], ["Ga", 0.1667, 0.3333, 0.4024], ["Ga", 0.3333, 0.6667, 0.4024], ["Ga", 0.3333, 0.1667, 0.4024], ["Ga", 0.5, 0.5, 0.4024], ["Ga", 0.6667, 0.8333, 0.4024], ["Ga", 0.5, 0.0, 0.4024], ["Ga", 0.6667, 0.3333, 0.4024], ["Ga", 0.8333, 0.6667, 0.4024], ["Ga", 0.8333, 0.1667, 0.4024], ["N", 0.1667, 0.6667, 0.3878], ["N", 0.3333, 1.0, 0.3878], ["N", 0.1667, 0.1667, 0.3878], ["N", 0.3333, 0.5, 0.3878], ["N", 0.5, 0.8333, 0.3878], ["N", 0.5, 0.3333, 0.3878], ["N", 0.6667, 0.6667, 0.3878], ["N", 0.8333, 1.0, 0.3878], ["N", 0.6667, 0.1667, 0.3878], ["N", 0.8333, 0.5, 0.3878], ["N", 0.0, 0.8333, 0.3878], ["N", 1.0, 0.3333, 0.3878], ["H", 0.3333, 1.0, 0.3646], ["H", 0.1667, 0.1667, 0.3646], ["H", 0.3333, 0.5, 0.3646], ["H", 0.5, 0.8333, 0.3646], ["H", 0.6667, 0.6667, 0.3646], ["H", 0.6667, 0.1667, 0.3646], ["H", 0.8333, 0.5, 0.3646], ["H", 0.0, 0.8333, 0.3646], ["H", 1.0, 0.3333, 0.3646], ["Ga", 0.0053, 0.5041, 0.0005], ["Ga", 0.1677, 0.834, 0.0006], ["Ga", 0.9994, 0.9973, 0.0025], ["Ga", 0.1643, 0.3318, 0.9986], ["Ga", 0.3316, 0.6647, 0.0026], ["Ga", 0.3322, 0.1688, 0.9983], ["Ga", 0.4982, 0.5013, 0.9984], ["Ga", 0.6671, 0.8346, 0.9997], ["Ga", 0.4965, 0.0026, 0.0005], ["Ga", 0.6688, 0.3365, 0.999], ["Ga", 0.8357, 0.6673, 0.9986], ["Ga", 0.8292, 0.1637, 0.0011], ["N", 0.1676, 0.669, 0.016], ["N", 0.3311, 0.0033, 0.0148], ["N", 0.1669, 0.1681, 0.0142], ["N", 0.3302, 0.4959, 0.015], ["N", 0.5002, 0.8364, 0.0142], ["N", 0.5004, 0.3347, 0.0129], ["N", 0.667, 0.6655, 0.0136], ["N", 0.8315, 0.9995, 0.0156], ["N", 0.6644, 0.1683, 0.0148], ["N", 0.8353, 0.5011, 0.014], ["N", 0.0006, 0.8288, 0.0155], ["N", 0.9992, 0.3331, 0.0137], ["Ga", 0.1666, 0.6672, 0.0598], ["Ga", 0.3329, 0.0007, 0.0591], ["Ga", 0.1674, 0.1674, 0.0588], ["Ga", 0.3329, 0.4986, 0.0591], ["Ga", 0.5007, 0.8343, 0.059], ["Ga", 0.5001, 0.3335, 0.0581], ["Ga", 0.6669, 0.6662, 0.0584], ["Ga", 0.8327, 0.9997, 0.0595], ["Ga", 0.6664, 0.1672, 0.0591], ["Ga", 0.8336, 0.5004, 0.0587], ["Ga", 0.9999, 0.8317, 0.0594], ["Ga", 0.0006, 0.3335, 0.0587], ["N", 0.0, 0.5, 0.0737], ["N", 0.1667, 0.8333, 0.0737], ["N", 0.0, 0.0, 0.0737], ["N", 0.1667, 0.3333, 0.0737], ["N", 0.3333, 0.6667, 0.0737], ["N", 0.3333, 0.1667, 0.0737], ["N", 0.5, 0.5, 0.0737], ["N", 0.6667, 0.8333, 0.0737], ["N", 0.5, 0.0, 0.0737], ["N", 0.6667, 0.3333, 0.0737], ["N", 0.8333, 0.6667, 0.0737], ["N", 0.8333, 0.1667, 0.0737], ["Ga", 0.0, 0.5, 0.1183], ["Ga", 0.1667, 0.8333, 0.1183], ["Ga", 0.0, 0.0, 0.1183], ["Ga", 0.1667, 0.3333, 0.1183], ["Ga", 0.3333, 0.6667, 0.1183], ["Ga", 0.3333, 0.1667, 0.1183], ["Ga", 0.5, 0.5, 0.1183], ["Ga", 0.6667, 0.8333, 0.1183], ["Ga", 0.5, 0.0, 0.1183], ["Ga", 0.6667, 0.3333, 0.1183], ["Ga", 0.8333, 0.6667, 0.1183], ["Ga", 0.8333, 0.1667, 0.1183], ["N", 0.1667, 0.6667, 0.1329], ["N", 0.3333, 1.0, 0.1329], ["N", 0.1667, 0.1667, 0.1329], ["N", 0.3333, 0.5, 0.1329], ["N", 0.5, 0.8333, 0.1329], ["N", 0.5, 0.3333, 0.1329], ["N", 0.6667, 0.6667, 0.1329], ["N", 0.8333, 1.0, 0.1329], ["N", 0.6667, 0.1667, 0.1329], ["N", 0.8333, 0.5, 0.1329], ["N", 0.0, 0.8333, 0.1329], ["N", 1.0, 0.3333, 0.1329], ["Ga", 0.1667, 0.6667, 0.1774], ["Ga", 0.3333, 1.0, 0.1774], ["Ga", 0.1667, 0.1667, 0.1774], ["Ga", 0.3333, 0.5, 0.1774], ["Ga", 0.5, 0.8333, 0.1774], ["Ga", 0.5, 0.3333, 0.1774], ["Ga", 0.6667, 0.6667, 0.1774], ["Ga", 0.8333, 1.0, 0.1774], ["Ga", 0.6667, 0.1667, 0.1774], ["Ga", 0.8333, 0.5, 0.1774], ["Ga", 0.0, 0.8333, 0.1774], ["Ga", 1.0, 0.3333, 0.1774], ["N", 0.0, 0.5, 0.192], ["N", 0.1667, 0.8333, 0.192], ["N", 0.0, 0.0, 0.192], ["N", 0.1667, 0.3333, 0.192], ["N", 0.3333, 0.6667, 0.192], ["N", 0.3333, 0.1667, 0.192], ["N", 0.5, 0.5, 0.192], ["N", 0.6667, 0.8333, 0.192], ["N", 0.5, 0.0, 0.192], ["N", 0.6667, 0.3333, 0.192], ["N", 0.8333, 0.6667, 0.192], ["N", 0.8333, 0.1667, 0.192], ["Ga", 0.0, 0.5, 0.2366], ["Ga", 0.1667, 0.8333, 0.2366], ["Ga", 0.0, 0.0, 0.2366], ["Ga", 0.1667, 0.3333, 0.2366], ["Ga", 0.3333, 0.6667, 0.2366], ["Ga", 0.3333, 0.1667, 0.2366], ["Ga", 0.5, 0.5, 0.2366], ["Ga", 0.6667, 0.8333, 0.2366], ["Ga", 0.5, 0.0, 0.2366], ["Ga", 0.6667, 0.3333, 0.2366], ["Ga", 0.8333, 0.6667, 0.2366], ["Ga", 0.8333, 0.1667, 0.2366], ["N", 0.1667, 0.6667, 0.2511], ["N", 0.3333, 1.0, 0.2511], ["N", 0.1667, 0.1667, 0.2511], ["N", 0.3333, 0.5, 0.2511], ["N", 0.5, 0.8333, 0.2511], ["N", 0.5, 0.3333, 0.2511], ["N", 0.6667, 0.6667, 0.2511], ["N", 0.8333, 1.0, 0.2511], ["N", 0.6667, 0.1667, 0.2511], ["N", 0.8333, 0.5, 0.2511], ["N", 0.0, 0.8333, 0.2511], ["N", 1.0, 0.3333, 0.2511], ["H", 0.3333, 1.0, 0.2744], ["H", 0.1667, 0.1667, 0.2744], ["H", 0.3333, 0.5, 0.2744], ["H", 0.5, 0.8333, 0.2744], ["H", 0.6667, 0.6667, 0.2744], ["H", 0.6667, 0.1667, 0.2744], ["H", 0.8333, 0.5, 0.2744], ["H", 0.0, 0.8333, 0.2744], ["H", 1.0, 0.3333, 0.2744], ["O", 0.528, 0.2021, 0.7273], ["O", 0.3077, 0.2408, 0.8271], ["O", 0.5185, 0.1461, 0.8993], ["O", 0.8471, 0.3219, 0.9153], ["O", 0.2419, 0.3736, 0.7794], ["O", 0.5721, 0.7978, 0.8626], ["O", 0.986, 0.2185, 0.824], ["O", 0.8097, 0.1535, 0.9592], ["O", 0.7405, 0.0966, 0.792], ["Hf", 0.7783, 0.4855, 0.8456], ["Al", 0.201, 0.692, 0.9394], ["O", 0.9813, 0.0041, 0.6774], ["Hf", 0.6001, 0.158, 0.8207], ["O", 0.3446, 0.512, 0.9077], ["O", 0.9874, 0.4972, 0.6795], ["Al", 0.323, 0.01, 0.9411], ["O", 0.9837, 0.3793, 0.774], ["Al", 0.8066, 0.2511, 0.7639], ["Hf", 0.6253, 0.6473, 0.7147], ["O", 0.4862, 0.038, 0.9587], ["O", 0.1556, 0.8312, 0.6803], ["O", 0.252, 0.0928, 0.7698], ["Al", 0.0313, 0.7882, 0.7127], ["Hf", 0.6052, 0.9117, 0.7671], ["Al", 0.1764, 0.0607, 0.8129], ["O", 0.463, 0.4969, 0.9571], ["O", 0.5069, 0.0039, 0.6797], ["O", 0.5848, 0.3097, 0.8425], ["O", 0.8403, 0.6599, 0.955], ["Hf", 0.4506, 0.9397, 0.8804], ["O", 0.4322, 0.5759, 0.8185], ["Al", 0.9978, 0.34, 0.8525], ["O", 0.2065, 0.1757, 0.8973], ["O", 0.138, 0.0071, 0.853], ["Hf", 0.9734, 0.2357, 0.9277], ["O", 0.6456, 0.0525, 0.8519], ["O", 0.5335, 0.4837, 0.6817], ["O", 0.7354, 0.0889, 0.7373], ["Al", 0.4909, 0.31, 0.6991], ["O", 0.6502, 0.686, 0.9101], ["O", 0.2065, 0.8663, 0.7341], ["O", 0.911, 0.0411, 0.9139], ["Al", 0.1473, 0.5199, 0.692], ["O", 0.3752, 0.1732, 0.6766], ["O", 0.3231, 0.162, 0.9551], ["Hf", 0.3377, 0.8599, 0.7018], ["O", 0.4316, 0.8456, 0.7983], ["O", 0.6895, 0.8157, 0.683], ["O", 0.0669, 0.6569, 0.9095], ["Al", 0.6928, 0.4602, 0.773], ["O", 0.0445, 0.3043, 0.8869], ["Al", 0.7114, 0.9649, 0.8756], ["O", 0.1462, 0.3079, 0.9549], ["O", 0.2062, 0.8431, 0.9583], ["Hf", 0.3013, 0.6699, 0.8224], ["O", 0.2734, 0.7731, 0.8559], ["Hf", 0.1059, 0.8019, 0.878], ["Hf", 0.2519, 0.3809, 0.7308], ["Al", 0.0321, 0.0363, 0.8837], ["O", 0.6974, 0.3504, 0.9566], ["O", 0.976, 0.673, 0.846], ["O", 0.7003, 0.5205, 0.7343], ["O", 0.634, 0.99, 0.9081], ["Hf", 0.3719, 0.1811, 0.8699], ["O", 0.1429, 0.4726, 0.8295], ["Hf", 0.2927, 0.8942, 0.7757], ["O", 0.4091, 0.0459, 0.8446], ["O", 0.2985, 0.6809, 0.6799], ["O", 0.8535, 0.3598, 0.8454], ["O", 0.9803, 0.901, 0.7315], ["Al", 0.3853, 0.4006, 0.805], ["O", 0.1668, 0.5186, 0.7309], ["Al", 0.0871, 0.0519, 0.7534], ["O", 0.977, 0.8595, 0.8985], ["Hf", 0.8376, 0.8349, 0.9345], ["O", 0.767, 0.5151, 0.8923], ["O", 0.4632, 0.0899, 0.7836], ["O", 0.1273, 0.8753, 0.8012], ["O", 0.4383, 0.875, 0.7403], ["O", 0.6594, 0.8142, 0.9579], ["Al", 0.0655, 0.5517, 0.7566], ["O", 0.8194, 0.3454, 0.7277], ["Al", 0.839, 0.5004, 0.7072], ["O", 0.0316, 0.057, 0.7912], ["Al", 0.4312, 0.2131, 0.7595], ["O", 0.1803, 0.6684, 0.785], ["O", 0.0343, 0.5375, 0.9586], ["Al", 0.9526, 0.7476, 0.8122], ["O", 0.3175, 0.6529, 0.9613], ["Hf", 0.6564, 0.1665, 0.9318], ["O", 0.6812, 0.3499, 0.6811], ["O", 0.9827, 0.6219, 0.7332], ["Al", 0.6079, 0.7065, 0.8332], ["Al", 0.0911, 0.3497, 0.7987], ["O", 0.4385, 0.5679, 0.7302], ["O", 0.812, 0.1303, 0.6806], ["Hf", 0.8682, 0.5083, 0.9313], ["Hf", 0.4729, 0.682, 0.9302], ["O", 0.5085, 0.3814, 0.7818], ["O", 0.6586, 0.8334, 0.8026], ["O", 0.9761, 0.9549, 0.9631], ["O", 0.7046, 0.8363, 0.74], ["Hf", 0.6739, 0.1751, 0.7039], ["O", 0.1872, 0.386, 0.6834], ["O", 0.3714, 0.2967, 0.7292], ["O", 0.7073, 0.3122, 0.7837], ["O", 0.0549, 0.1709, 0.7327], ["O", 0.2803, 0.9645, 0.9007], ["Hf", 0.8562, 0.0037, 0.8152], ["Hf", 0.8618, 0.0001, 0.709], ["O", 0.8624, 0.6638, 0.6866], ["O", 0.818, 0.5779, 0.7992], ["O", 0.8749, 0.0076, 0.8605], ["O", 0.6456, 0.5828, 0.8499], ["Hf", 0.3231, 0.3431, 0.9277], ["Al", 0.6169, 0.5388, 0.8891], ["O", 0.8597, 0.8272, 0.8211], ["O", 0.4717, 0.3679, 0.8948], ["O", 0.3655, 0.7815, 0.9138]]}, "structure_after_r2scan": {"lattice_angstrom": [[9.567, 5.524, 0.0], [-9.567, 5.524, 0.0], [0.0, 0.0, 43.914]], "sites_fractional": [["Ga", 0.9938, 0.4982, 0.6373], ["Ga", 0.1613, 0.8316, 0.6381], ["Ga", 0.0006, 0.0026, 0.6375], ["Ga", 0.1708, 0.3362, 0.6414], ["Ga", 0.3334, 0.6703, 0.6377], ["Ga", 0.3357, 0.1657, 0.6377], ["Ga", 0.5048, 0.4983, 0.6399], ["Ga", 0.6721, 0.8316, 0.6406], ["Ga", 0.5015, 0.0025, 0.6371], ["Ga", 0.6672, 0.3385, 0.6378], ["Ga", 0.8382, 0.6699, 0.6432], ["Ga", 0.8346, 0.1623, 0.6388], ["N", 0.164, 0.6651, 0.6236], ["N", 0.3314, 0.995, 0.6235], ["N", 0.1696, 0.1716, 0.6248], ["N", 0.3378, 0.5033, 0.6259], ["N", 0.5042, 0.8342, 0.6254], ["N", 0.502, 0.3351, 0.6228], ["N", 0.671, 0.6654, 0.6257], ["N", 0.8307, 0.9977, 0.6232], ["N", 0.6695, 0.1706, 0.6248], ["N", 0.8326, 0.5045, 0.6242], ["N", 0.9973, 0.8331, 0.6244], ["N", 0.0016, 0.332, 0.6254], ["Ga", 0.1663, 0.6668, 0.5795], ["Ga", 0.3327, 0.9992, 0.5795], ["Ga", 0.1671, 0.168, 0.5802], ["Ga", 0.3342, 0.4999, 0.5806], ["Ga", 0.5014, 0.8333, 0.5802], ["Ga", 0.5005, 0.3341, 0.5793], ["Ga", 0.668, 0.6664, 0.5809], ["Ga", 0.8323, 0.9992, 0.5795], ["Ga", 0.6675, 0.1677, 0.5799], ["Ga", 0.8331, 0.5016, 0.5799], ["Ga", 0.9986, 0.8324, 0.5801], ["Ga", 0.0006, 0.3328, 0.5804], ["N", 0.0, 0.5, 0.5652], ["N", 0.1667, 0.8333, 0.5652], ["N", 0.0, 0.0, 0.5652], ["N", 0.1667, 0.3333, 0.5652], ["N", 0.3333, 0.6667, 0.5652], ["N", 0.3333, 0.1667, 0.5652], ["N", 0.5, 0.5, 0.5652], ["N", 0.6667, 0.8333, 0.5652], ["N", 0.5, 0.0, 0.5652], ["N", 0.6667, 0.3333, 0.5652], ["N", 0.8333, 0.6667, 0.5652], ["N", 0.8333, 0.1667, 0.5652], ["Ga", 0.0, 0.5, 0.5206], ["Ga", 0.1667, 0.8333, 0.5206], ["Ga", 0.0, 0.0, 0.5206], ["Ga", 0.1667, 0.3333, 0.5206], ["Ga", 0.3333, 0.6667, 0.5206], ["Ga", 0.3333, 0.1667, 0.5206], ["Ga", 0.5, 0.5, 0.5206], ["Ga", 0.6667, 0.8333, 0.5206], ["Ga", 0.5, 0.0, 0.5206], ["Ga", 0.6667, 0.3333, 0.5206], ["Ga", 0.8333, 0.6667, 0.5206], ["Ga", 0.8333, 0.1667, 0.5206], ["N", 0.1667, 0.6667, 0.5061], ["N", 0.3333, 1.0, 0.5061], ["N", 0.1667, 0.1667, 0.5061], ["N", 0.3333, 0.5, 0.5061], ["N", 0.5, 0.8333, 0.5061], ["N", 0.5, 0.3333, 0.5061], ["N", 0.6667, 0.6667, 0.5061], ["N", 0.8333, 1.0, 0.5061], ["N", 0.6667, 0.1667, 0.5061], ["N", 0.8333, 0.5, 0.5061], ["N", 0.0, 0.8333, 0.5061], ["N", 1.0, 0.3333, 0.5061], ["Ga", 0.1667, 0.6667, 0.4615], ["Ga", 0.3333, 1.0, 0.4615], ["Ga", 0.1667, 0.1667, 0.4615], ["Ga", 0.3333, 0.5, 0.4615], ["Ga", 0.5, 0.8333, 0.4615], ["Ga", 0.5, 0.3333, 0.4615], ["Ga", 0.6667, 0.6667, 0.4615], ["Ga", 0.8333, 1.0, 0.4615], ["Ga", 0.6667, 0.1667, 0.4615], ["Ga", 0.8333, 0.5, 0.4615], ["Ga", 0.0, 0.8333, 0.4615], ["Ga", 1.0, 0.3333, 0.4615], ["N", 0.0, 0.5, 0.4469], ["N", 0.1667, 0.8333, 0.4469], ["N", 0.0, 0.0, 0.4469], ["N", 0.1667, 0.3333, 0.4469], ["N", 0.3333, 0.6667, 0.4469], ["N", 0.3333, 0.1667, 0.4469], ["N", 0.5, 0.5, 0.4469], ["N", 0.6667, 0.8333, 0.4469], ["N", 0.5, 0.0, 0.4469], ["N", 0.6667, 0.3333, 0.4469], ["N", 0.8333, 0.6667, 0.4469], ["N", 0.8333, 0.1667, 0.4469], ["Ga", 0.0, 0.5, 0.4024], ["Ga", 0.1667, 0.8333, 0.4024], ["Ga", 0.0, 0.0, 0.4024], ["Ga", 0.1667, 0.3333, 0.4024], ["Ga", 0.3333, 0.6667, 0.4024], ["Ga", 0.3333, 0.1667, 0.4024], ["Ga", 0.5, 0.5, 0.4024], ["Ga", 0.6667, 0.8333, 0.4024], ["Ga", 0.5, 0.0, 0.4024], ["Ga", 0.6667, 0.3333, 0.4024], ["Ga", 0.8333, 0.6667, 0.4024], ["Ga", 0.8333, 0.1667, 0.4024], ["N", 0.1667, 0.6667, 0.3878], ["N", 0.3333, 1.0, 0.3878], ["N", 0.1667, 0.1667, 0.3878], ["N", 0.3333, 0.5, 0.3878], ["N", 0.5, 0.8333, 0.3878], ["N", 0.5, 0.3333, 0.3878], ["N", 0.6667, 0.6667, 0.3878], ["N", 0.8333, 1.0, 0.3878], ["N", 0.6667, 0.1667, 0.3878], ["N", 0.8333, 0.5, 0.3878], ["N", 0.0, 0.8333, 0.3878], ["N", 1.0, 0.3333, 0.3878], ["H", 0.3333, 1.0, 0.3646], ["H", 0.1667, 0.1667, 0.3646], ["H", 0.3333, 0.5, 0.3646], ["H", 0.5, 0.8333, 0.3646], ["H", 0.6667, 0.6667, 0.3646], ["H", 0.6667, 0.1667, 0.3646], ["H", 0.8333, 0.5, 0.3646], ["H", 0.0, 0.8333, 0.3646], ["H", 1.0, 0.3333, 0.3646], ["Ga", 0.005, 0.5037, 0.0003], ["Ga", 0.1681, 0.8336, 0.0006], ["Ga", 0.999, 0.9962, 0.0025], ["Ga", 0.164, 0.3313, 0.9986], ["Ga", 0.3316, 0.6643, 0.0024], ["Ga", 0.3321, 0.1682, 0.9984], ["Ga", 0.4979, 0.5007, 0.9984], ["Ga", 0.667, 0.834, 0.9996], ["Ga", 0.4964, 0.0023, 0.0004], ["Ga", 0.6686, 0.3358, 0.9988], ["Ga", 0.8355, 0.6669, 0.9984], ["Ga", 0.8288, 0.1629, 0.0009], ["N", 0.1677, 0.6685, 0.0159], ["N", 0.3313, 0.003, 0.0149], ["N", 0.1667, 0.1674, 0.0141], ["N", 0.33, 0.4956, 0.0149], ["N", 0.5002, 0.8361, 0.0141], ["N", 0.5005, 0.3343, 0.0129], ["N", 0.6671, 0.6652, 0.0136], ["N", 0.8314, 0.9991, 0.0155], ["N", 0.6644, 0.1678, 0.0146], ["N", 0.8353, 0.5007, 0.0139], ["N", 0.0007, 0.8277, 0.0155], ["N", 0.9989, 0.3326, 0.0136], ["Ga", 0.1665, 0.6672, 0.0597], ["Ga", 0.3329, 0.0007, 0.0591], ["Ga", 0.1674, 0.1674, 0.0588], ["Ga", 0.3328, 0.4986, 0.059], ["Ga", 0.5007, 0.8344, 0.0589], ["Ga", 0.5001, 0.3335, 0.0581], ["Ga", 0.6669, 0.6662, 0.0583], ["Ga", 0.8326, 0.9996, 0.0594], ["Ga", 0.6663, 0.1672, 0.059], ["Ga", 0.8336, 0.5005, 0.0585], ["Ga", 0.9999, 0.8315, 0.0594], ["Ga", 0.0004, 0.3334, 0.0586], ["N", 0.0, 0.5, 0.0737], ["N", 0.1667, 0.8333, 0.0737], ["N", 0.0, 0.0, 0.0737], ["N", 0.1667, 0.3333, 0.0737], ["N", 0.3333, 0.6667, 0.0737], ["N", 0.3333, 0.1667, 0.0737], ["N", 0.5, 0.5, 0.0737], ["N", 0.6667, 0.8333, 0.0737], ["N", 0.5, 0.0, 0.0737], ["N", 0.6667, 0.3333, 0.0737], ["N", 0.8333, 0.6667, 0.0737], ["N", 0.8333, 0.1667, 0.0737], ["Ga", 0.0, 0.5, 0.1183], ["Ga", 0.1667, 0.8333, 0.1183], ["Ga", 0.0, 0.0, 0.1183], ["Ga", 0.1667, 0.3333, 0.1183], ["Ga", 0.3333, 0.6667, 0.1183], ["Ga", 0.3333, 0.1667, 0.1183], ["Ga", 0.5, 0.5, 0.1183], ["Ga", 0.6667, 0.8333, 0.1183], ["Ga", 0.5, 0.0, 0.1183], ["Ga", 0.6667, 0.3333, 0.1183], ["Ga", 0.8333, 0.6667, 0.1183], ["Ga", 0.8333, 0.1667, 0.1183], ["N", 0.1667, 0.6667, 0.1329], ["N", 0.3333, 1.0, 0.1329], ["N", 0.1667, 0.1667, 0.1329], ["N", 0.3333, 0.5, 0.1329], ["N", 0.5, 0.8333, 0.1329], ["N", 0.5, 0.3333, 0.1329], ["N", 0.6667, 0.6667, 0.1329], ["N", 0.8333, 1.0, 0.1329], ["N", 0.6667, 0.1667, 0.1329], ["N", 0.8333, 0.5, 0.1329], ["N", 0.0, 0.8333, 0.1329], ["N", 1.0, 0.3333, 0.1329], ["Ga", 0.1667, 0.6667, 0.1774], ["Ga", 0.3333, 1.0, 0.1774], ["Ga", 0.1667, 0.1667, 0.1774], ["Ga", 0.3333, 0.5, 0.1774], ["Ga", 0.5, 0.8333, 0.1774], ["Ga", 0.5, 0.3333, 0.1774], ["Ga", 0.6667, 0.6667, 0.1774], ["Ga", 0.8333, 1.0, 0.1774], ["Ga", 0.6667, 0.1667, 0.1774], ["Ga", 0.8333, 0.5, 0.1774], ["Ga", 0.0, 0.8333, 0.1774], ["Ga", 1.0, 0.3333, 0.1774], ["N", 0.0, 0.5, 0.192], ["N", 0.1667, 0.8333, 0.192], ["N", 0.0, 0.0, 0.192], ["N", 0.1667, 0.3333, 0.192], ["N", 0.3333, 0.6667, 0.192], ["N", 0.3333, 0.1667, 0.192], ["N", 0.5, 0.5, 0.192], ["N", 0.6667, 0.8333, 0.192], ["N", 0.5, 0.0, 0.192], ["N", 0.6667, 0.3333, 0.192], ["N", 0.8333, 0.6667, 0.192], ["N", 0.8333, 0.1667, 0.192], ["Ga", 0.0, 0.5, 0.2366], ["Ga", 0.1667, 0.8333, 0.2366], ["Ga", 0.0, 0.0, 0.2366], ["Ga", 0.1667, 0.3333, 0.2366], ["Ga", 0.3333, 0.6667, 0.2366], ["Ga", 0.3333, 0.1667, 0.2366], ["Ga", 0.5, 0.5, 0.2366], ["Ga", 0.6667, 0.8333, 0.2366], ["Ga", 0.5, 0.0, 0.2366], ["Ga", 0.6667, 0.3333, 0.2366], ["Ga", 0.8333, 0.6667, 0.2366], ["Ga", 0.8333, 0.1667, 0.2366], ["N", 0.1667, 0.6667, 0.2511], ["N", 0.3333, 1.0, 0.2511], ["N", 0.1667, 0.1667, 0.2511], ["N", 0.3333, 0.5, 0.2511], ["N", 0.5, 0.8333, 0.2511], ["N", 0.5, 0.3333, 0.2511], ["N", 0.6667, 0.6667, 0.2511], ["N", 0.8333, 1.0, 0.2511], ["N", 0.6667, 0.1667, 0.2511], ["N", 0.8333, 0.5, 0.2511], ["N", 0.0, 0.8333, 0.2511], ["N", 1.0, 0.3333, 0.2511], ["H", 0.3333, 1.0, 0.2744], ["H", 0.1667, 0.1667, 0.2744], ["H", 0.3333, 0.5, 0.2744], ["H", 0.5, 0.8333, 0.2744], ["H", 0.6667, 0.6667, 0.2744], ["H", 0.6667, 0.1667, 0.2744], ["H", 0.8333, 0.5, 0.2744], ["H", 0.0, 0.8333, 0.2744], ["H", 1.0, 0.3333, 0.2744], ["O", 0.5252, 0.2027, 0.7275], ["O", 0.3038, 0.2403, 0.8271], ["O", 0.5129, 0.1419, 0.8998], ["O", 0.8453, 0.3189, 0.9151], ["O", 0.2389, 0.3718, 0.7793], ["O", 0.5734, 0.7906, 0.8603], ["O", 0.9887, 0.2206, 0.8235], ["O", 0.808, 0.1508, 0.9591], ["O", 0.7376, 0.0988, 0.7926], ["Hf", 0.7755, 0.4791, 0.8451], ["Al", 0.199, 0.6913, 0.939], ["O", 0.9823, 0.0084, 0.6777], ["Hf", 0.5886, 0.1495, 0.82], ["O", 0.343, 0.5117, 0.908], ["O", 0.9861, 0.4975, 0.6797], ["Al", 0.3224, 0.0097, 0.9408], ["O", 0.9814, 0.3826, 0.7745], ["Al", 0.8045, 0.254, 0.7644], ["Hf", 0.623, 0.6473, 0.7147], ["O", 0.4855, 0.0371, 0.9586], ["O", 0.1529, 0.8313, 0.6804], ["O", 0.2439, 0.0937, 0.7708], ["Al", 0.0291, 0.7891, 0.7127], ["Hf", 0.6008, 0.9141, 0.7665], ["Al", 0.1716, 0.0594, 0.8129], ["O", 0.4615, 0.4941, 0.9573], ["O", 0.5056, 0.005, 0.6802], ["O", 0.5819, 0.3022, 0.843], ["O", 0.8375, 0.6558, 0.9549], ["Hf", 0.4427, 0.9376, 0.8803], ["O", 0.4395, 0.577, 0.8169], ["Al", 0.0035, 0.342, 0.8529], ["O", 0.2048, 0.1739, 0.8972], ["O", 0.1283, 0.0042, 0.8526], ["Hf", 0.9731, 0.235, 0.9277], ["O", 0.6332, 0.0453, 0.8516], ["O", 0.5307, 0.4833, 0.6817], ["O", 0.7312, 0.0932, 0.7379], ["Al", 0.4876, 0.3102, 0.6993], ["O", 0.6479, 0.6828, 0.9098], ["O", 0.2032, 0.8697, 0.7343], ["O", 0.9141, 0.0414, 0.9148], ["Al", 0.1462, 0.5209, 0.6922], ["O", 0.3735, 0.173, 0.6768], ["O", 0.3222, 0.161, 0.9554], ["Hf", 0.3346, 0.8623, 0.7021], ["O", 0.4316, 0.8514, 0.7991], ["O", 0.6903, 0.8148, 0.6823], ["O", 0.0644, 0.6563, 0.9094], ["Al", 0.6877, 0.4578, 0.7728], ["O", 0.0495, 0.3062, 0.8874], ["Al", 0.7011, 0.9574, 0.8742], ["O", 0.1447, 0.306, 0.9552], ["O", 0.2064, 0.8428, 0.9584], ["Hf", 0.3124, 0.6721, 0.8229], ["O", 0.2717, 0.7709, 0.8558], ["Hf", 0.1013, 0.7997, 0.8775], ["Hf", 0.248, 0.3796, 0.7309], ["Al", 0.0281, 0.0352, 0.8837], ["O", 0.6971, 0.3472, 0.9566], ["O", 0.967, 0.6724, 0.8461], ["O", 0.697, 0.5203, 0.7342], ["O", 0.6293, 0.9832, 0.9075], ["Hf", 0.3694, 0.1826, 0.8694], ["O", 0.1482, 0.4756, 0.8298], ["Hf", 0.2842, 0.8883, 0.7763], ["O", 0.3979, 0.0421, 0.8441], ["O", 0.2971, 0.6827, 0.6802], ["O", 0.8594, 0.3619, 0.8465], ["O", 0.9745, 0.899, 0.7313], ["Al", 0.3842, 0.4003, 0.8046], ["O", 0.1643, 0.5181, 0.7311], ["Al", 0.0794, 0.0481, 0.7537], ["O", 0.9729, 0.8569, 0.8981], ["Hf", 0.8358, 0.8322, 0.9342], ["O", 0.7648, 0.5109, 0.8921], ["O", 0.4554, 0.0862, 0.7826], ["O", 0.1155, 0.8697, 0.8014], ["O", 0.4292, 0.8686, 0.7406], ["O", 0.6576, 0.8124, 0.9579], ["Al", 0.0651, 0.5538, 0.7569], ["O", 0.8169, 0.3483, 0.7283], ["Al", 0.8385, 0.5022, 0.7072], ["O", 0.0176, 0.0413, 0.7917], ["Al", 0.4231, 0.2095, 0.7591], ["O", 0.184, 0.6676, 0.785], ["O", 0.0333, 0.5361, 0.9584], ["Al", 0.9387, 0.7475, 0.8131], ["O", 0.3175, 0.6539, 0.9611], ["Hf", 0.655, 0.1628, 0.9312], ["O", 0.6815, 0.3524, 0.6812], ["O", 0.9824, 0.6236, 0.7332], ["Al", 0.6259, 0.7085, 0.8312], ["Al", 0.0915, 0.3548, 0.7986], ["O", 0.4369, 0.5652, 0.7306], ["O", 0.8093, 0.1312, 0.6807], ["Hf", 0.8664, 0.5058, 0.9309], ["Hf", 0.472, 0.6825, 0.9296], ["O", 0.5036, 0.3767, 0.7814], ["O", 0.6574, 0.8363, 0.8004], ["O", 0.9714, 0.9477, 0.9636], ["O", 0.6989, 0.8382, 0.7388], ["Hf", 0.6725, 0.1783, 0.704], ["O", 0.1853, 0.3866, 0.6834], ["O", 0.3649, 0.2926, 0.729], ["O", 0.7038, 0.312, 0.7847], ["O", 0.0486, 0.1694, 0.7337], ["O", 0.2745, 0.9614, 0.9007], ["Hf", 0.8501, 0.0064, 0.8154], ["Hf", 0.8584, 0.0001, 0.7087], ["O", 0.8615, 0.664, 0.6866], ["O", 0.8111, 0.5788, 0.7987], ["O", 0.8706, 0.0128, 0.8608], ["O", 0.6396, 0.5708, 0.8495], ["Hf", 0.3222, 0.3425, 0.9275], ["Al", 0.6157, 0.5361, 0.8886], ["O", 0.8322, 0.8128, 0.8245], ["O", 0.4705, 0.3665, 0.8952], ["O", 0.3619, 0.7799, 0.9136]]}, "definitions": "The barrier for holes is the channel's valence edge less the insulator's, and that for electrons is the insulator's conduction edge less the channel's. By our own rule, the glass's valence edge passes over one filled level for every 20 anions, which in oxides usually puts it 0.2 to 0.7 eV under the highest, and with nitrogen can put it further. Its conduction edge passes over up to as many empty levels that are spread over fewer than ten atoms.", "run_times": ["r²SCAN and HSE06 on the channel's crystal (4 atoms): 11 s on 16 vCPUs (Intel Xeon).", "melt, quench and vibrations of the glass with PET-MAD, 6 runs (110 atoms): 1,183 to 3,055 s each on 4 vCPUs (AMD EPYC, Intel Xeon).", "r²SCAN relaxation of the glass in the DFT code, 6 runs (110 atoms): 103 to 421 s each on 16 vCPUs (AMD EPYC, Intel Xeon).", "levels of the glass in the DFT code, once with HSE06 and twice with dielectric-dependent PBE0, 6 runs (110 atoms): 289 to 497 s each on 16 vCPUs (AMD EPYC).", "melt and quench of the insulator on the channel with PET-MAD, 10 runs (287 atoms): 749 to 2,307 s each on 16 vCPUs (AMD EPYC, Intel Xeon).", "r²SCAN relaxation of the stack in the DFT code, 10 runs (377 atoms): 410 to 819 s each on 16 vCPUs (AMD EPYC, Intel Xeon)."]}